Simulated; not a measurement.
{"formula": "CuC26O8N4H28Cl2", "space_group": "P-1", "property": "a calculation that gave no result", "of": {"calculation": "magnetocrystalline anisotropy", "settings": {"functional": "r2SCAN", "self-consistent": false}}, "method": {"name": "magnetocrystalline anisotropy, for the crystal as relaxed in r²SCAN+rVV10", "program": "dft"}, "notes": ["The remaining notes are on the crystal's structure and ground state.", "r²SCAN binds monovalent Cu in oxides too weakly against divalent Cu and the metal, by about 0.1 eV for each Cu atom in our test against measurement. So it makes Cu₂O unstable against CuO and Cu, though the real one is stable. r²SCAN binds monovalent Cu in halides too weakly against divalent Cu and the metal, by 0.3 to 0.5 eV for each Cu atom in our tests against measurement. So it makes the real CuCl, CuBr and CuI unstable, and halides with less Cu too stable.", "Without a U, the gap in r²SCAN+rVV10 of a compound with moments on an open d shell can be several times too narrow.", "r²SCAN+rVV10 can choose the wrong magnetic order, or give one to a crystal that really has none."], "caution": "The crystal's structure or ground state is in some doubt; see the notes after the results.", "structure": {"cell": {"a": 6.968, "b": 8.849, "c": 11.016, "alpha": 106.29, "beta": 94.05, "gamma": 102.26}, "sites": [["N", "2i", 0.2726, 0.9258, 0.6808], ["N", "2i", 0.443, 0.1708, 0.7893], ["H", "2i", 0.0115, 0.7435, 0.6449], ["H", "2i", 0.1252, 0.3392, 0.808], ["H", "2i", 0.1994, 0.6931, 0.5539], ["H", "2i", 0.1336, 0.8539, 0.4131], ["H", "2i", 0.1462, 0.5525, 0.0441], ["H", "2i", 0.2, 0.6388, 0.2102], ["H", "2i", 0.2138, 0.0737, 0.3101], ["H", "2i", 0.2165, 0.7479, 0.8433], ["H", "2i", 0.3772, 0.9879, 0.8811], ["H", "2i", 0.4028, 0.692, 0.7544], ["H", "2i", 0.4064, 0.3453, 0.4304], ["H", "2i", 0.4697, 0.7224, 0.0166], ["H", "2i", 0.4644, 0.5845, 0.3377], ["H", "2i", 0.4962, 0.5874, 0.1049], ["Cu", "1a", 0, 0, 0], ["C", "2i", 0.1352, 0.5102, 0.727], ["C", "2i", 0.1251, 0.7966, 0.1091], ["C", "2i", 0.1709, 0.7539, 0.6491], ["C", "2i", 0.2206, 0.9747, 0.4664], ["C", "2i", 0.2232, 0.6629, 0.1199], ["C", "2i", 0.2428, 0.683, 0.7481], ["C", "2i", 0.2663, 0.0975, 0.4102], ["C", "2i", 0.2899, 0.0162, 0.5958], ["C", "2i", 0.3651, 0.0225, 0.795], ["C", "2i", 0.3775, 0.2542, 0.4797], ["C", "2i", 0.4001, 0.1727, 0.6651], ["C", "2i", 0.4408, 0.6935, 0.1044], ["C", "2i", 0.4482, 0.2952, 0.6084], ["O", "2i", -0.0201, 0.8172, 0.1672], ["O", "2i", 0.001, 0.5673, 0.3575], ["O", "2i", 0.1918, 0.8807, 0.0378], ["O", "2i", 0.2054, 0.4536, 0.8157], ["Cl", "2i", 0.2029, 0.2356, 0.1317]], "relaxed_in": "r²SCAN+rVV10", "starting_structure": "a measured one from the Crystallography Open Database"}, "ground_state": {"method": "r²SCAN+rVV10", "program": "dft", "energy_above_hull_meV_per_atom": 183, "magnetic_order": "ferromagnetic", "kind_of_order_is_decided_in_this_method": false}, "notes_on_the_results": {"notes": ["The anisotropy is not settled, since second variation couldn't be solved, and self-consistent runs alone aren't made for an order of so low a symmetry. The finest k-mesh has 18 points, with a smearing of 0.05 eV.", "The remaining notes are on the crystal's structure and ground state.", "Its volume ends 6% smaller than in the measured structure from which it began. The calculation leaves out thermal and zero-point expansion.", "The magnetic order is undecided, since the lowest states are too close to rank with confidence.", "The gap depends on the order: in r²SCAN+rVV10 and on the same k-points, another state, with opposed spins and no net moment, has a gap that is 0.08 eV wider."]}, "run_times": {"this_calculation": ["r²SCAN single point with force-theorem magnetic anisotropy, stopped by an error (69 atoms, 18 k-points, spin-polarised): 83 s on 16 vCPUs (AMD EPYC).", "r²SCAN single point (69 atoms, 18 k-points, spin-polarised): 58 s on 16 vCPUs (Intel Xeon).", "pymatgen, Ewald sums of magnetic dipoles: 1 s on 4 vCPUs (AMD EPYC).", "Together these used 38 vCPU-minutes."]}}